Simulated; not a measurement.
{"formula": "ZrTi2AuC", "space_group": "P4/mmm", "property": "relaxed structure and formation energy", "method": {"name": "r²SCAN", "program": "our DFT code", "known_error": "On alloys and other crystals with few anions or none in our tests, it missed measured formation enthalpies by 0.05 eV per atom and volumes by 1.5% on average. Its competing phases and elements may have used any of our builds. Put on one zero, their energies agreed within 0.13 meV per atom in nine of ten, but about one magnetic run in fifty ended in another state."}, "notes": ["A learned potential took the relaxation's first steps, and DFT finished it. No distortion of lower symmetry was looked for, except any that an order of spins or orbitals brings, so the crystal may be unstable against one.", "The values with spin–orbit coupling rest on a further run, with no atom moved. All the others leave it out. In our tests on six compounds, our DFT code and VASP differed by 0.01 eV per atom on average in the coupling's effect on the formation energy.", "The hull is built from a list of measured and predicted phases of these elements, in the same method. Most of those were relaxed by a learned potential and then loosely by DFT, which in a few left the potential's cell as it was.", "In our tests the cohesive energies of 22 transition metals missed by 0.4 eV per atom on average, and a compound carries its elements' errors in proportion.", "The states at the Fermi level are averaged over about 0.1 eV.", "Our list of phases has no other structure of this formula, so none was compared."], "structure": {"cell": {"a": 4.197, "c": 4.472}, "sites": [["Zr", "1a", 0, 0, 0], ["Ti", "2e", 0, 0.5, 0.5], ["Au", "1c", 0.5, 0.5, 0], ["C", "1b", 0, 0, 0.5]], "relaxed_in": "r²SCAN", "before_relaxation": {"source": "a calculated one from the Alexandria database", "space_group": "P4/mmm", "cell": {"a": 4.218, "c": 4.499}, "sites": [["Zr", "1a", 0, 0, 0], ["Ti", "2e", 0, 0.5, 0.5], ["Au", "1c", 0.5, 0.5, 0], ["C", "1b", 0, 0, 0.5]]}}, "values": {"formation_energy_eV_per_atom": -0.682, "energy_above_hull_meV_per_atom": 51, "cohesive_energy_eV_per_atom": 5.9, "band_gap_eV": 0.0, "states_at_fermi_level_per_eV_per_atom": 0.4, "unenhanced_sommerfeld_coefficient_mJ_per_K2_per_mol_of_atoms": 0.95, "density_g_per_cm3": 8.35, "volume_Å3_per_atom": 15.75, "magnetic_order": "none", "formation_energy_with_spin_orbit_eV_per_atom": -0.702, "band_gap_with_spin_orbit_eV": 0.0, "states_at_fermi_level_with_spin_orbit_per_eV_per_atom": 0.42, "dimensions_of_bonding": 3, "is_polar": false, "nearest_neighbours_Å": {"Ti–C": 2.1, "Zr–C": 2.24, "Zr–Au": 2.97}, "neighbours": {"Zr": "2 C at 2.24 Å (180° apart), 4 Au at 2.97 Å and 8 Ti at 3.07 Å", "Ti": "2 C at 2.10 Å (180° apart), 4 Ti at 2.97 Å, 4 Zr at 3.07 Å and 4 Au at 3.07 Å", "Au": "4 Zr at 2.97 Å and 8 Ti at 3.07 Å [cuboctahedron]", "C": "4 Ti at 2.10 Å and 2 Zr at 2.24 Å [CTi₄Zr₂ octahedron]"}, "lowest_mixture_of_other_formulas": [{"formula": "Ti3AuC", "space_group": "Pm-3m", "share_of_atoms": 0.667, "formation_energy_eV_per_atom": -0.721, "structure_is_from": "Alexandria"}, {"formula": "Zr3AuC", "space_group": "Cmcm", "share_of_atoms": 0.333, "formation_energy_eV_per_atom": -0.756, "structure_is_from": "OQMD"}], "energy_above_that_mixture_meV_per_atom": 51}, "notes_on_the_results": {"notes": ["The formation energy is relative to ω-Zr (lower in r²SCAN than its usual form), ω-Ti (lower in r²SCAN than its usual form), fcc Au and graphite.", "No lower state came from starting with parallel or opposed spins."]}, "run_times": {"relaxation_and_ground_state": ["The learned potential PET-MAD, first guess at the structure, which DFT may not use (5 atoms): 16 s on 4 vCPUs (AMD EPYC).", "Our DFT code, r²SCAN single point, 12 runs: from 6 s (5 atoms, 392 k-points, light settings) to 22 s (10 atoms, 200 k-points, spin-polarised, light settings) on 4 vCPUs (AMD EPYC), summing to 2.3 min.", "Our DFT code, r²SCAN relaxation (5 atoms, 490 k-points, 5 steps): 13 s on 4 vCPUs (AMD EPYC).", "Our DFT code, r²SCAN single point with band energies (5 atoms, 588 k-points, bands at 249 k-points): 13 s on 4 vCPUs (AMD EPYC).", "Our DFT code, r²SCAN single point with density of states (5 atoms, 250 k-points, 2,000-point k-mesh for the density of states): 14 s on 4 vCPUs (AMD EPYC).", "Our DFT code, r²SCAN+SOC single point with density of states (5 atoms, 250 k-points, 2,000-point k-mesh for the density of states): 11 s on 16 vCPUs (AMD EPYC).", "Together these used 16 vCPU-minutes."]}}